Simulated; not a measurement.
{"formula": "Zr5Si2P2", "space_group": "Cmce", "property": "relaxed structure and formation energy", "method": {"name": "r²SCAN", "program": "dft", "known_error": "On compounds other than oxides and halides in our tests, it missed measured formation enthalpies by 0.06 eV per atom and volumes by 1.6% on average. Its competing phases and elements may have used any of our builds. Put on one zero, their energies agreed within 0.13 meV per atom in nine of ten, but about one magnetic run in fifty ended in another state."}, "notes": ["A learned potential took the relaxation's first steps, and DFT finished it. No distortion of lower symmetry was looked for, except any that an order of spins or orbitals brings, so the crystal may be unstable against one.", "The hull is built from a list of measured and predicted phases of these elements, in the same method. Most of those were relaxed by a learned potential and then loosely by DFT, which in a few left the potential's cell as it was.", "In our tests the cohesive energies of 22 transition metals missed by 0.4 eV per atom on average, and a compound carries its elements' errors in proportion.", "The states at the Fermi level are averaged over about 0.1 eV.", "A label such as Zr1 counts that element's sites, in the structure's order.", "Our list of phases has no other structure of this formula, so none was compared."], "structure": {"cell": {"a": 13.407, "b": 7.041, "c": 6.987}, "sites": [["Zr", "4a", 0, 0, 0], ["Zr", "16g", 0.1388, 0.1672, 0.3356], ["Si", "8f", 0, 0.1251, 0.6245], ["P", "8d", 0.2005, 0, 0]], "relaxed_in": "r²SCAN", "before_relaxation": {"source": "a calculated one from the Alexandria database", "space_group": "Cmce", "cell": {"a": 13.441, "b": 7.048, "c": 7.001}, "sites": [["Zr", "4a", 0, 0, 0], ["Zr", "16g", 0.1392, 0.1675, 0.3357], ["Si", "8f", 0, 0.1255, 0.6249], ["P", "8d", 0.2004, 0, 0]]}}, "values": {"formation_energy_eV_per_atom": -1.215, "energy_above_hull_meV_per_atom": 0, "cohesive_energy_eV_per_atom": 6.17, "band_gap_eV": 0.0, "states_at_fermi_level_per_eV_per_atom": 0.29, "unenhanced_sommerfeld_coefficient_mJ_per_K2_per_mol_of_atoms": 0.69, "density_g_per_cm3": 5.78, "volume_Å3_per_atom": 18.32, "magnetic_order": "none", "dimensions_of_bonding": 3, "is_polar": false, "nearest_neighbours_Å": {"Si–Si": 2.48, "Zr–P": 2.69}, "neighbours": {"Zr1": "2 P at 2.69 Å, 4 Si (2 at 2.77 and 2 at 2.78 Å) and 8 Zr (4 at 3.21 and 4 at 3.22 Å)", "Zr2": "3 P (1 at 2.71, 1 at 2.74 and 1 at 2.75 Å), 3 Si (1 at 2.76 and 2 at 2.79 Å) and 9 Zr at 3.21 to 3.72 Å", "Si": "1 Si at 2.48 Å and 8 Zr at 2.76 to 2.79 Å", "P": "7 Zr at 2.69 to 2.75 Å"}, "lowest_mixture_of_other_formulas": [{"formula": "Zr3Si2", "space_group": "P4/mbm", "share_of_atoms": 0.556, "formation_energy_eV_per_atom": -0.928, "structure_is_from": "the Materials Project"}, {"formula": "ZrP", "space_group": "P6_3/mmc", "share_of_atoms": 0.444, "formation_energy_eV_per_atom": -1.557, "structure_is_from": "the Materials Project"}], "energy_above_that_mixture_meV_per_atom": -7}, "notes_on_the_results": {"notes": ["Through its 2 P, Zr1 shares corners with 12 Zr (Zr–P–Zr 72 to 143°). Through its 3 P, Zr2 shares edges with 2 Zr, and corners with 14 Zr (Zr–P–Zr 72 to 145°). That count leaves out Si.", "The formation energy is relative to ω-Zr (lower in r²SCAN than its usual form), diamond Si and black P (measured enthalpies usually start from red P or else from white P, which lies higher).", "The relaxed crystal is itself among the listed phases, one from Alexandria.", "No lower state came from starting with parallel spins.", "It has no gap, as the valence and conduction bands overlap, by at least 0.40 eV."]}, "run_times": {"relaxation_and_ground_state": ["The learned potential PET-MAD, first guess at the structure, which DFT may not use (18 atoms): 9 s on 4 vCPUs (Intel Xeon).", "r²SCAN single point, 2 runs (18 atoms): 20 s (96 k-points, light settings) and 32 s (36 k-points, spin-polarised) on 4 vCPUs (Intel Xeon).", "r²SCAN single point, 3 runs (18 atoms): from 6 s (96 k-points, spin-polarised, light settings) to 12 s (300 k-points) on 16 vCPUs, summing to 29 s.", "r²SCAN relaxation (18 atoms, 128 k-points, 5 steps): 8 s on 16 vCPUs (AMD EPYC).", "r²SCAN single point with band energies, 4 runs (18 atoms, 128 k-points): from 12 s (bands at 15 k-points) to 48 s (bands at 403 k-points) on 16 vCPUs, summing to 90 s.", "Together these used 38 vCPU-minutes."]}}